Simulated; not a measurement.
{"material": "amorphous SiO₂/largely crystalline HfO₂ with an oxide layer of 50% Ta and 50% Y, at 3.6×10¹⁴ cations/cm²", "family": "thinner and thicker dipole layers between amorphous silica and largely crystalline hafnia", "design": {"dopant": "Y", "codopant": "Ta", "share": 50, "cations": 4}, "added_cations_1e14_per_cm2": {"Ta": 1.81, "Y": 1.81}, "method": "Learned potentials made this structure. NEP89 quenched the two films, and PET-MAD relaxed them, and then, with every mass set to 25 u, melted the middle of the stack at 5000 K, held it at 3200 K for 4.5 ps, cooled it to 1400 K in 9 ps and then to 100 K, and relaxed it. r²SCAN at 500 eV (PAW, Γ point, dipole correction) then relaxed it for up to 12 steps, towards 0.12 eV/Å. Atoms tagged 0 stayed where the potentials put them, and those tagged 2 moved as one body. The undoped stacks' and crystalline oxides' values were calculated beforehand in the DFT code, with the same PAW files. A threshold shift is the vacuum step of a blank, which is the same stack with a layer of HfO₂, less this stack's. The blank's layer has as many cations as this one. What HSE06 adds to the blank is taken from a blank with eight. No cell was tested for whether bonds still join the silica to the hafnia.", "check_against_measurements": "At this dose the method failed its check. With La, Al and Y, mean shifts from the blank were 0.165 V off, where predicting no shift gives 0.166, though the three came out in the measured order. From the stack with no layer, which wasn't the check's zero, they were 0.05 V off. The measured values were interpolated or scaled from other doses, and the other elements and quantities are unchecked at this one. Measured with Ta alone, in other stacks: about +0.1 V from a cap of unknown dose (Sato et al., VLSI Symposium 2008). Measured with Y alone, in other stacks: −0.14 V for 0.1 nm of its oxide, and −0.22 V for 0.7 nm (Zheng et al., IEEE Transactions on Electron Devices, 2022).", "limits": "There is no silicon channel, gate metal or fixed charge, and the layer was put at the interface by hand. The potentials have no explicit long-range electrostatics. PET-MAD's energies favour large dipoles more than r²SCAN's do, so it probably exaggerates differences between layers. The slab's free faces can set its gap. The melt's height is fixed by an assumed volume for each oxide, which the added thickness mostly repeats.", "note": "This is one small glass. Its step scatters from glass to glass by 0.6 to 1.2 V, depending on the layer, so only the mean of many is a prediction. A state's shares are as the DFT code divides it among the atoms, and another division would give other shares.", "zero_of_the_shifts": "The blank only adds HfO₂ to HfO₂, which should shift nothing, yet its vacuum step lies 0.21 ± 0.05 V from that of the stack with no layer, for an unknown cause. So the zero of these shifts is unsure by about that much, and those from the blank were mostly more negative than the measured ones. This layer's mean shift is negative from the blank and positive from the stack with no layer, so the calculation doesn't show which way it moves a threshold.", "threshold_shift_of_all_cells_V": {"mean": -0.13, "standard_error": 0.082, "cells": 127, "mean_from_the_stack_with_no_layer": 0.084}, "r2SCAN": {"vacuum_step_hafnia_less_silica_eV": -0.897, "slab_gap_eV": 4.218, "highest_filled_state_shares": {"Si": 0.03, "O": 0.95, "Hf": 0.01, "Y": 0.01, "Ta": 0.0}, "lowest_empty_state_shares": {"Si": 0.02, "O": 0.42, "Hf": 0.35, "Y": 0.01, "Ta": 0.2}, "threshold_shift_V": 0.231, "largest_force_left_eV_per_angstrom": 0.097, "dopants": {"Ta": {"effective_coordination_number": 5.2, "oxygen_bond_angstrom": 1.945, "share_of_its_oxygens_on_Si": 0.27, "share_of_its_oxygens_on_Hf": 0.82}, "Y": {"effective_coordination_number": 4.22, "oxygen_bond_angstrom": 2.188, "share_of_its_oxygens_on_Si": 0.25, "share_of_its_oxygens_on_Hf": 0.88}}, "Si_O_Si_bridges": 41, "oxygens_on_one_Si": 13, "O_O_bonds": 0}, "structure_from_the_learned_potentials": {"cell_angstrom": [10.5, 10.5, 28.0], "elements": "Si O Si O O O O O O Si O O Si O O O Si O O O Si O O O Si O O O O O Si O Si Si Si Si Si Si O O O O O Si Si O O O Si O O Si O Si Si O O Si O Si O O O O Si O O O O O Si O O O O Hf O O O O Hf O O Hf O Hf Hf O O O O O Hf O Hf O Hf O Hf Hf Hf O Hf O Hf O Hf O Hf O O Hf O O Hf O Hf O O O O O O Hf Hf Hf Hf O O O O Hf O O O O O O O O O Hf O O Y O O O Y Ta Ta O O O O O", "tags": "110101100111101110000000111110101111000111001001001010011001101110010001122221121222121211112112111212122211222112112211121112211222222211112212111111111111", "positions_angstrom": [[8.239, 6.587, 11.953], [9.759, 6.081, 11.849], [9.562, 9.841, 6.466], [10.098, 9.146, 12.215], [8.583, 8.67, 5.857], [8.139, 7.712, 13.146], [0.626, 3.903, 12.822], [3.155, 3.699, 8.021], [9.185, 4.072, 5.761], [3.25, 5.658, 11.404], [2.746, 0.544, 9.65], [3.704, 2.626, 14.346], [7.789, 8.546, 9.6], [2.905, 9.26, 7.753], [3.858, 8.746, 10.287], [3.597, 4.193, 11.862], [2.706, 9.446, 9.384], [1.441, 1.63, 7.456], [7.373, 2.01, 5.94], [2.531, 6.176, 7.47], [7.741, 3.559, 6.392], [5.068, 5.57, 7.75], [2.299, 7.861, 5.53], [6.284, 1.317, 8.212], [2.923, 9.234, 14.48], [1.417, 2.828, 9.766], [2.294, 0.145, 14.925], [0.898, 5.091, 16.862], [5.489, 0.977, 11.771], [8.574, 0.166, 7.482], [6.396, 10.191, 11.64], [7.752, 3.458, 8.047], [4.186, 8.37, 11.849], [6.584, 2.731, 8.934], [1.76, 1.451, 10.574], [7.366, 4.146, 13.381], [7.122, 0.737, 6.955], [2.515, 6.272, 5.853], [0.587, 4.054, 7.476], [3.146, 9.072, 12.888], [7.289, 2.334, 15.797], [3.413, 5.722, 9.802], [2.121, 0.061, 5.552], [1.067, 1.28, 5.887], [8.755, 9.206, 13.162], [4.037, 5.784, 5.376], [10.129, 0.573, 5.553], [1.308, 8.868, 10.006], [3.575, 5.255, 8.305], [0.416, 9.106, 6.977], [7.353, 5.287, 12.238], [7.108, 8.424, 6.556], [8.918, 9.79, 14.671], [5.492, 5.781, 6.19], [1.964, 9.177, 6.427], [6.824, 9.75, 10.119], [5.648, 8.897, 12.251], [1.657, 3.068, 8.192], [7.347, 8.009, 8.116], [0.519, 5.464, 12.652], [9.292, 9.156, 9.686], [6.373, 9.893, 6.397], [4.238, 6.778, 12.029], [1.776, 6.116, 11.869], [0.004, 9.565, 10.681], [0.985, 2.749, 5.178], [1.237, 5.369, 5.305], [5.888, 3.236, 10.187], [6.233, 7.219, 5.924], [6.572, 4.59, 5.864], [0.334, 4.105, 5.875], [0.342, 0.658, 10.764], [9.957, 7.978, 16.317], [2.31, 8.171, 21.001], [0.547, 3.238, 22.816], [4.059, 7.058, 21.288], [5.805, 5.651, 20.802], [0.488, 1.524, 19.109], [5.19, 1.069, 16.855], [7.564, 0.431, 22.753], [5.634, 0.37, 18.557], [4.055, 3.242, 22.815], [0.554, 0.429, 22.759], [4.053, 1.807, 21.29], [7.494, 1.238, 19.064], [0.559, 7.055, 21.295], [9.59, 5.418, 18.812], [7.551, 3.24, 22.812], [9.685, 0.958, 16.766], [5.906, 3.54, 13.466], [1.209, 9.928, 17.524], [0.785, 4.189, 19.07], [9.302, 4.39, 22.39], [8.789, 9.045, 18.446], [5.555, 5.46, 18.646], [2.298, 0.394, 20.805], [9.236, 0.392, 18.654], [3.828, 9.667, 18.502], [8.736, 1.565, 14.639], [2.301, 4.39, 22.39], [2.38, 0.641, 18.577], [5.803, 2.922, 20.995], [0.41, 10.006, 15.707], [4.052, 5.681, 22.756], [0.549, 1.804, 21.288], [4.066, 8.49, 22.816], [7.78, 7.738, 17.429], [9.741, 3.239, 15.689], [5.804, 4.391, 22.384], [7.559, 8.49, 22.814], [5.81, 8.174, 20.993], [4.319, 8.144, 17.29], [0.526, 6.804, 19.143], [9.302, 5.65, 20.809], [2.228, 5.649, 18.6], [6.228, 9.089, 17.657], [9.312, 9.643, 22.385], [9.313, 8.172, 21.001], [3.838, 4.499, 18.082], [8.383, 2.885, 13.229], [8.668, 5.87, 17.023], [0.564, 8.487, 22.822], [6.343, 4.038, 17.482], [4.541, 2.609, 12.47], [0.385, 2.972, 17.425], [7.555, 1.806, 21.284], [5.812, 9.64, 22.385], [7.589, 6.612, 19.144], [4.091, 1.66, 19.209], [5.807, 0.398, 20.802], [7.55, 5.683, 22.762], [7.559, 7.057, 21.289], [4.056, 0.431, 22.758], [2.3, 2.918, 21.004], [9.308, 0.397, 20.798], [2.296, 5.646, 20.806], [2.209, 2.167, 17.106], [7.643, 4.926, 14.802], [4.022, 6.858, 19.128], [4.124, 8.711, 15.408], [0.553, 5.679, 22.767], [2.311, 9.64, 22.39], [7.768, 10.365, 12.538], [9.301, 2.925, 20.996], [4.416, 2.887, 16.431], [2.482, 7.029, 16.989], [0.095, 1.024, 14.314], [1.568, 8.339, 14.88], [1.638, 2.351, 13.823], [7.986, 3.975, 16.417], [0.817, 6.798, 15.874], [5.818, 6.716, 17.122], [2.542, 1.701, 11.959], [7.727, 7.258, 10.571], [0.468, 6.061, 14.214], [8.986, 3.566, 18.146]]}, "structure_after_r2SCAN": {"cell_angstrom": [10.5, 10.5, 28.0], "elements": "Si O Si O O O O O O Si O O Si O O O Si O O O Si O O O Si O O O O O Si O Si Si Si Si Si Si O O O O O Si Si O O O Si O O Si O Si Si O O Si O Si O O O O Si O O O O O Si O O O O Hf O O O O Hf O O Hf O Hf Hf O O O O O Hf O Hf O Hf O Hf Hf Hf O Hf O Hf O Hf O Hf O O Hf O O Hf O Hf O O O O O O Hf Hf Hf Hf O O O O Hf O O O O O O O O O Hf O O Y O O O Y Ta Ta O O O O O", "tags": "110101100111101110000000111110101111000111001001001010011001101110010001122221121222121211112112111212122211222112112211121112211222222211112212111111111111", "positions_angstrom": [[8.376, 6.346, 11.772], [9.916, 5.905, 11.636], [9.562, 9.841, 6.466], [10.155, 8.936, 12.105], [8.583, 8.67, 5.857], [8.215, 7.447, 12.986], [0.731, 3.701, 12.631], [3.155, 3.699, 8.021], [9.185, 4.072, 5.761], [3.359, 5.57, 11.396], [2.807, 0.499, 9.647], [3.718, 2.45, 14.257], [7.913, 8.449, 9.571], [2.905, 9.26, 7.753], [4.026, 8.706, 10.206], [3.721, 4.093, 11.771], [2.812, 9.403, 9.38], [1.441, 1.63, 7.456], [7.373, 2.01, 5.94], [2.531, 6.176, 7.47], [7.741, 3.559, 6.392], [5.068, 5.57, 7.75], [2.299, 7.861, 5.53], [6.284, 1.317, 8.212], [2.974, 8.948, 14.355], [1.43, 2.767, 9.759], [2.35, -0.159, 14.859], [1.006, 4.726, 16.65], [5.64, 0.889, 11.779], [8.574, 0.166, 7.482], [6.532, 10.1, 11.662], [7.752, 3.458, 8.047], [4.322, 8.268, 11.758], [6.612, 2.715, 8.947], [1.778, 1.38, 10.551], [7.475, 3.875, 13.151], [7.122, 0.737, 6.955], [2.515, 6.272, 5.853], [0.587, 4.054, 7.476], [3.217, 8.913, 12.756], [7.408, 2.003, 15.517], [3.367, 5.71, 9.793], [2.121, 0.061, 5.552], [1.067, 1.28, 5.887], [8.854, 8.918, 13.09], [4.037, 5.784, 5.376], [10.129, 0.573, 5.553], [1.457, 8.758, 10.021], [3.575, 5.255, 8.305], [0.416, 9.106, 6.977], [7.525, 5.014, 12.003], [7.108, 8.424, 6.556], [9.019, 9.397, 14.621], [5.492, 5.781, 6.19], [1.964, 9.177, 6.427], [7.038, 9.683, 10.171], [5.762, 8.805, 12.228], [1.657, 3.068, 8.192], [7.347, 8.009, 8.116], [0.604, 5.266, 12.538], [9.439, 8.999, 9.57], [6.373, 9.893, 6.397], [4.411, 6.676, 11.929], [1.932, 6.014, 11.992], [0.106, 9.426, 10.612], [0.985, 2.749, 5.178], [1.237, 5.369, 5.305], [5.924, 3.173, 10.22], [6.233, 7.219, 5.924], [6.572, 4.59, 5.864], [0.334, 4.105, 5.875], [0.384, 0.53, 10.698], [10.03, 7.651, 16.209], [2.371, 7.773, 20.79], [0.608, 2.84, 22.605], [4.12, 6.66, 21.076], [5.865, 5.253, 20.591], [0.553, 1.17, 18.92], [5.354, 0.735, 16.643], [7.624, 0.033, 22.542], [5.716, -0.004, 18.338], [4.116, 2.844, 22.603], [0.614, 0.031, 22.548], [4.114, 1.409, 21.078], [7.565, 0.881, 18.864], [0.62, 6.657, 21.083], [9.658, 5.045, 18.606], [7.612, 2.843, 22.601], [9.782, 0.647, 16.589], [5.974, 3.403, 13.351], [1.22, 9.551, 17.401], [0.854, 3.824, 18.853], [9.362, 3.992, 22.178], [8.813, 8.7, 18.27], [5.657, 5.101, 18.424], [2.358, -0.004, 20.593], [9.304, 0.031, 18.46], [3.893, 9.309, 18.268], [8.775, 1.206, 14.315], [2.362, 3.992, 22.178], [2.437, 0.26, 18.391], [5.864, 2.524, 20.783], [0.465, 9.692, 15.566], [4.112, 5.284, 22.544], [0.61, 1.406, 21.076], [4.126, 8.092, 22.605], [7.851, 7.386, 17.223], [9.882, 2.877, 15.426], [5.865, 3.994, 22.172], [7.619, 8.092, 22.603], [5.87, 7.776, 20.781], [4.401, 7.769, 17.091], [0.595, 6.423, 18.931], [9.363, 5.252, 20.597], [2.31, 5.27, 18.394], [6.29, 8.723, 17.454], [9.373, 9.245, 22.174], [9.373, 7.774, 20.79], [3.926, 4.128, 17.904], [8.42, 2.568, 12.934], [8.764, 5.522, 16.818], [0.624, 8.089, 22.61], [6.441, 3.72, 17.203], [4.561, 2.471, 12.416], [0.452, 2.592, 17.223], [7.615, 1.408, 21.072], [5.873, 9.242, 22.173], [7.648, 6.231, 18.931], [4.159, 1.285, 18.984], [5.867, -0.0, 20.591], [7.611, 5.285, 22.55], [7.62, 6.66, 21.077], [4.116, 0.033, 22.546], [2.361, 2.52, 20.793], [9.368, -0.001, 20.586], [2.356, 5.248, 20.595], [2.27, 1.79, 16.91], [7.88, 4.623, 14.557], [4.111, 6.484, 18.922], [4.195, 8.387, 15.227], [0.614, 5.281, 22.555], [2.371, 9.242, 22.178], [7.889, 10.211, 12.628], [9.362, 2.527, 20.785], [4.485, 2.544, 16.314], [2.57, 6.678, 16.806], [0.148, 0.664, 14.052], [1.632, 8.015, 14.71], [1.604, 2.189, 13.834], [8.11, 3.627, 16.158], [0.874, 6.48, 15.736], [5.898, 6.355, 16.903], [2.555, 1.6, 11.942], [7.846, 7.096, 10.441], [0.374, 5.783, 14.094], [9.06, 3.209, 17.897]]}, "run_times": ["melt and quench of 2 cells with the learned potential PET-MAD, 64 runs (156 atoms): 2,221 to 5,518 s each on 4 vCPUs (AMD EPYC, Intel Xeon).", "r²SCAN relaxation, 127 runs (156 atoms): 96 to 543 s each on 16 vCPUs (AMD EPYC, Intel Xeon).", "HSE06 single point, 4 runs (156 atoms): 345 to 803 s each on 16 vCPUs (AMD EPYC, Intel Xeon)."]}